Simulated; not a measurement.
{"formula": "KInPaCl6", "space_group": "P-31c", "property": "relaxed structure and formation energy", "method": {"name": "r²SCAN+rVV10", "program": "dft", "known_error": "On compounds of Pa to Cm in our tests, with or without rVV10, it missed over 50 measured formation enthalpies by 0.07 to 0.08 eV per atom and 147 volumes by 2.2% on average. Its competing phases and elements may have used any of our builds. Put on one zero, their energies agreed within 0.13 meV per atom in nine of ten, but about one magnetic run in fifty ended in another state."}, "notes": ["A learned potential took the relaxation's first steps, and DFT finished it. No distortion of lower symmetry was looked for, except any that an order of spins or orbitals brings, so the crystal may be unstable against one.", "The values with spin–orbit coupling rest on a further run, with no atom moved and the spins started along c. All the others leave it out. With Pa to Cm we haven't tested the coupling's effect on the formation energy against measurement, and it can differ much between functionals and between programs.", "The hull is built from a list of measured and predicted phases of these elements, in the same method. Most of those were relaxed by a learned potential and then loosely by DFT, which in a few left the potential's cell as it was.", "In our tests the cohesive energies of Th to Cm missed by up to 1 eV per atom.", "The formation energy is relative to bcc K, fcc In, tetragonal Pa and Cl₂ molecules.", "Our list of phases has no other structure of this formula, so none was compared.", "Few compounds of Pa have been made, so a missing competing phase is likelier than usual.", "A partly filled 5f shell has several states in r²SCAN, and a calculation can end in one that is up to 0.1 eV per atom above the lowest, with another gap and another ranking of the magnetic orders.", "The moments on protactinium are the spins alone, without the orbital moment, which opposes the spin and is usually as large or larger. The real moments on protactinium, and their order, may be quite different, or they may vanish.", "Protactinium has no stable isotope, so this crystal is radioactive.", "With spin–orbit coupling a gap in r²SCAN+rVV10 is usually too narrow, so it needn't be nearer the real one than the gap without.", "r²SCAN+rVV10 can choose the wrong magnetic order, or give one to a crystal that really has none."], "caution": "Some of these results are doubtful; see the notes after them.", "structure": {"cell": {"a": 7.672, "c": 11.839}, "sites": [["K", "2c", "1/3", "2/3", 0.25], ["In", "2b", 0, 0, 0], ["Pa", "2d", "2/3", "1/3", 0.25], ["Cl", "12i", 0.0451, 0.3827, 0.6241]], "relaxed_in": "r²SCAN+rVV10", "before_relaxation": {"source": "a calculated one from the Alexandria database", "space_group": "P-31c", "cell": {"a": 7.746, "c": 12.73}, "sites": [["K", "2c", "1/3", "2/3", 0.25], ["In", "2b", 0, 0, 0], ["Pa", "2d", "2/3", "1/3", 0.25], ["Cl", "12i", 0.05, 0.3838, 0.6314]]}}, "values": {"formation_energy_eV_per_atom": -2.001, "energy_above_hull_meV_per_atom": 32, "cohesive_energy_eV_per_atom": 4.03, "band_gap_eV": 1.29, "gap_is_direct": true, "least_direct_gap_eV": 1.29, "density_g_per_cm3": 3.29, "volume_Å3_per_atom": 33.53, "magnetic_order": "ferromagnetic", "kind_of_order_is_decided_in_this_method": false, "net_moment_μB_per_formula_unit": 1.0, "formation_energy_with_spin_orbit_eV_per_atom": -1.997, "band_gap_with_spin_orbit_eV": 1.02, "dimensions_of_bonding": 3, "is_polar": false, "nearest_neighbours_Å": {"Pa–Cl": 2.65, "K–Cl": 3.11, "In–Cl": 3.14}, "neighbours": {"K": "6 Cl at 3.11 Å [KCl₆ octahedron, angles 72 to 99°]", "In": "6 Cl at 3.14 Å [InCl₆ octahedron, angles 80 to 100°]", "Pa": "6 Cl at 2.65 Å [PaCl₆ octahedron]", "Cl": "1 Pa at 2.65 Å, 1 K at 3.11 Å and 1 In at 3.14 Å"}, "lowest_mixture_of_other_formulas": [{"formula": "K2PaCl6", "space_group": "P2_1/c", "share_of_atoms": 0.5, "formation_energy_eV_per_atom": -2.341, "structure_is_from": "Alexandria"}, {"formula": "PaCl4", "space_group": "I4_1/a", "share_of_atoms": 0.278, "formation_energy_eV_per_atom": -2.297, "structure_is_by_analogy": true}, {"formula": "In7Cl9", "space_group": "Pa-3", "share_of_atoms": 0.198, "formation_energy_eV_per_atom": -1.137, "structure_is_from": "the Materials Project"}, {"formula": "In", "share_of_atoms": 0.025}], "energy_above_that_mixture_meV_per_atom": 32}, "notes_on_the_results": {"notes": ["Through its 6 Cl, In shares corners with 6 Pa. Through its 6 Cl, Pa shares corners with 6 In. That count leaves out K.", "The PaCl₄ in the mixture lies 2 meV per atom below a measured form, which is in space group I4_1/amd (COD 4031206).", "The magnetic order is undecided, since the lowest states are too close to rank with confidence. The spins lie 7.4 Å or more apart and hardly couple, so they would be paramagnetic at all but the lowest temperatures.", "The band gap is direct, at M. Both edges of the gap belong to the majority spin. The valence bands are as high at Γ, to within 0.01 eV. r²SCAN puts the filled 5f levels of protactinium too high and the empty ones too low, so the real gap may be much wider than r²SCAN's, as it was by 1.5 to 2 eV in our tests of three dioxides."]}, "run_times": {"relaxation_and_ground_state": ["The learned potential PET-MAD, first guess at the structure, which DFT may not use (18 atoms): 12 s on 4 vCPUs (AMD EPYC).", "r²SCAN+rVV10 single point, 4 runs (18 atoms, 18 k-points): from 16 s (light settings) to 35 s (spin-polarised, light settings) on 4 vCPUs (Intel Xeon), summing to 1.9 min.", "r²SCAN+rVV10 single point, 10 runs (spin-polarised, light settings): from 9 s (18 atoms, 32 k-points) to 50 s (36 atoms, 16 k-points) on 16 vCPUs (Intel Xeon), summing to 4.7 min.", "r²SCAN+rVV10 relaxation, 5 runs (18 atoms, spin-polarised): from 31 s (81 k-points, 2 steps) to 45 s (18 k-points, 6 steps) on 16 vCPUs (Intel Xeon), summing to 2.9 min.", "r²SCAN+rVV10 single point with band energies, 3 runs (18 atoms, spin-polarised): from 12 s (12 k-points, bands at 9 k-points) to 38 s (81 k-points, bands at 25 k-points) on 16 vCPUs (Intel Xeon), summing to 79 s.", "r²SCAN+rVV10+SOC single point with band energies, 2 runs (18 atoms, 12 k-points): 50 s (with a search for the band edges over many further k-points) and 54 s (bands at 9 k-points) on 16 vCPUs (Intel Xeon).", "Together these used 3.0 vCPU-hours."]}}